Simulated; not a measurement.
{"formula": "Sr2Au2SbAs", "space_group": "P-6m2", "property": "orbital make-up of the electronic states", "method": {"name": "r²SCAN+rVV10, with Löwdin's projections of the states", "program": "our DFT code", "known_error": "In our tests on 61 crystals, our DFT code and VASP agreed within 0.05 eV on a centre and 1 point on a share nine times in ten, but another choice of orbitals often changes a share by 10 to 60% of itself, and typically moves a centre by 0.1 eV, or by 0.3 for an early metal's d and 0.7 for a metal's p."}, "notes": ["Our DFT code projects the states on free atoms' orbitals, made orthogonal by Löwdin's method, and our own script averages over energy, so counts and shares are approximate.", "A shell's centre is the mean energy of the middle 80% of its filled states, over all its element's atoms, and its marks are the means around their 10% and 90% points. Its count includes its share of the bonds, so a formally empty shell has one too.", "Energies are from the Fermi level, and states are counted down to −12 eV, or −17 for Sb 5s, Sb 5p, As 4s and As 4p. A shell may have gaps between its marks, so its centre is a mean and needn't be a level. Weight in a distant band can pull a mark far out, and the centre too.", "Densities of states are of both spins, and are converged to about 5%, except beside narrow peaks and in dips. Those at the Fermi level are averaged over about 0.1 eV, so beside a steep edge they take in its tail.", "The rest of the states lies in shells that aren't named, such as most elements' outer s, or in no orbital, as between the atoms. Most metals' empty p shells aren't projected on, so their neighbours' counts and shares take in part of that weight.", "The empty d shell of Sr is projected on for the shares, and not for the counts.", "The d shell of Sr is wide enough to take in part of the neighbours' states, so its weight at the Fermi level can be too high.", "These states are calculated without spin–orbit coupling, which would split Au 5d and Sb 5p."], "structure": {"cell": {"a": 4.594, "c": 8.553}, "sites": [["Sr", "2g", 0, 0, 0.2403], ["Au", "1c", "1/3", "2/3", 0], ["Au", "1f", "2/3", "1/3", 0.5], ["Sb", "1d", "1/3", "2/3", 0.5], ["As", "1e", "2/3", "1/3", 0]], "relaxed_in": "r²SCAN+rVV10", "starting_structure": "a calculated one from the Open Quantum Materials Database"}, "values": {"filled_shells": {"Au 5d": {"electrons_per_atom": 9.7, "centre_eV": -5.33, "lower_mark_eV": -6.3, "upper_mark_eV": -4.0}, "Sb 5s": {"electrons_per_atom": 1.7, "centre_eV": -10.1, "lower_mark_eV": -11.0, "upper_mark_eV": -4.4}, "Sb 5p": {"electrons_per_atom": 4.4, "centre_eV": -3.18, "lower_mark_eV": -6.5, "upper_mark_eV": -1.3}, "As 4s": {"electrons_per_atom": 1.8, "centre_eV": -11.52, "lower_mark_eV": -12.0, "upper_mark_eV": -6.8}, "As 4p": {"electrons_per_atom": 4.4, "centre_eV": -3.28, "lower_mark_eV": -6.3, "upper_mark_eV": -1.5}}, "states_at_the_fermi_level_per_eV_per_atom": 0.059, "mean_states_per_eV_per_atom_in_ranges_from_the_fermi_level": {"−1.5 to 0 eV": 0.16, "−0.3 to 0 eV": 0.051, "0 to 0.3 eV": 0.052, "0 to 1.5 eV": 0.43}, "shares_at_the_fermi_level_percent": {"Sb 5p": 28, "As 4p": 17, "Sr 4d": 17, "Au 5d": 13, "As 4s": 3, "Sb 5s": 3, "the rest": 19}, "states_at_the_fermi_level_per_eV_per_atom_of_its_element": {"Sr 4d": 0.029, "Au 5d": 0.023, "Sb 5s": 0.01, "Sb 5p": 0.098, "As 4s": 0.012, "As 4p": 0.06}}, "ground_state": {"method": "r²SCAN+rVV10", "program": "our DFT code", "energy_above_hull_meV_per_atom": 18, "magnetic_order": "none"}, "notes_on_the_results": {"notes": ["Within 1.5 eV of the Fermi level the density of states, per eV and atom and averaged over about 0.1 eV, is highest (1.14) at the lower end of that range. Within 1.5 eV of the Fermi level it is lowest (0.039) at +0.05 eV."]}, "run_times": {"this_property": ["Our DFT code, r²SCAN+rVV10 single point with density of states, 2 runs (6 atoms, 324 k-points, 2,312-point k-mesh for the density of states): 19 s each on 16 vCPUs (AMD EPYC).", "Of these, the runs added for the analysis of the shells (methods run: r²SCAN+rVV10) used 5.1 vCPU-minutes.", "Of these, the runs added for the analysis of the Fermi level (methods run: r²SCAN+rVV10) used 5.1 vCPU-minutes.", "A calculation may also rest on runs that weren't added for it."]}}